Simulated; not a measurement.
{"formula": "Sc2Co4GaGe3", "space_group": "P-4m2", "property": "electric field gradients and quadrupole couplings", "method": {"name": "r²SCAN", "program": "dft", "known_error": "In our tests on 74 crystals, none a known magnet or with a U, 83 quadrupole couplings lay typically 10% from the measured ones, but small ones can be far off, and in four salts with nearly degenerate d orbitals Fe's Mössbauer splittings were mostly 1.6 to 3 times too large."}, "notes": ["The gradients are for atoms at rest. Vzz is the tensor's principal value of largest size. A coupling is the size of eQVzz/h, for the isotope's tabulated quadrupole moment Q (Stone, IAEA, INDC(NDS)-0833, 2021). A site's number counts its element's sites in the structure's order.", "The gradients are those of the magnetic state, whose order, uneven filling of the orbitals or slight distortion can give a site a gradient or an asymmetry that the structure's symmetry forbids. Where it makes a site's atoms differ, the largest is given. An NQR line leaves out the hyperfine field of that order, which would split it.", "The remaining notes are on the crystal's structure and ground state.", "r²SCAN puts the magnetic metals Cr, Fe and Co too low in energy beside many of their compounds, so one that has been made can seem unstable, most of all where that element is among its competing phases."], "caution": "Some of these results are doubtful; see the notes after them.", "structure": {"cell": {"a": 3.826, "c": 9.943}, "sites": [["Sc", "2g", 0, 0.5, 0.252], ["Co", "1a", 0, 0, 0], ["Co", "1b", 0.5, 0.5, 0], ["Co", "2g", 0, 0.5, 0.6414], ["Ga", "1c", 0.5, 0.5, 0.5], ["Ge", "1d", 0, 0, 0.5], ["Ge", "2g", 0, 0.5, 0.8696]], "relaxed_in": "r²SCAN", "starting_structure": "a calculated one from the Alexandria database"}, "values": {"sites": {"Sc": {"Vzz_1e21_V_per_m2": 1.82, "asymmetry": 0.34, "isotope": "45Sc", "quadrupole_coupling_size_MHz": 9.71, "highest_NQR_line_MHz": 2.06}, "Co1": {"Vzz_1e21_V_per_m2": 0.17, "asymmetry": 0.05, "isotope": "59Co", "quadrupole_coupling_size_MHz": 1.69, "highest_NQR_line_MHz": 0.362}, "Co2": {"Vzz_1e21_V_per_m2": 0.33, "asymmetry": 0.32, "isotope": "59Co", "quadrupole_coupling_size_MHz": 3.36, "highest_NQR_line_MHz": 0.712}, "Co3": {"Vzz_1e21_V_per_m2": 1.35, "asymmetry": 0.93, "isotope": "59Co", "quadrupole_coupling_size_MHz": 13.7, "highest_NQR_line_MHz": 2.66}, "Ga": {"Vzz_1e21_V_per_m2": -5.64, "asymmetry": 0.04, "Vzz_axis": "along c", "isotope": "69Ga", "quadrupole_coupling_size_MHz": 23.3, "highest_NQR_line_MHz": 11.7}, "Ge1": {"Vzz_1e21_V_per_m2": -4.85, "asymmetry": 0.3, "isotope": "73Ge", "quadrupole_coupling_size_MHz": 23.0, "highest_NQR_line_MHz": 3.8}, "Ge2": {"Vzz_1e21_V_per_m2": -4.42, "asymmetry": 0.06, "isotope": "73Ge", "quadrupole_coupling_size_MHz": 20.9, "highest_NQR_line_MHz": 3.49}}}, "ground_state": {"method": "r²SCAN", "program": "dft", "energy_above_hull_meV_per_atom": 112, "magnetic_order": "antiferromagnetic"}, "notes_on_the_results": {"notes": ["By Löwdin's projections, Ga's p orbital along the axis of Vzz holds 1.00 electrons, and the two across it 0.74 each on average. These counts move charge from anions to cations, so they compare only between sites with like neighbours, and to about 0.03 electron. In our tests such counts followed large changes of a gradient, but not always those of about 10%.", "At Sc, Co1, Co2, Co3, Ge1 and Ge2, a coarser mesh of k-points may change the gradient by up to a quarter, or by 0.04 × 10²¹ V/m² where it is small.", "Where the asymmetry is near 1, Vzz's sign and axis say little.", "The remaining notes are on the crystal's structure and ground state.", "DFT often gives a metal weak moments that the real one lacks, so this one's may not be real."]}, "run_times": {"this_property": ["r²SCAN single point with electric field gradients, 2 runs (20 atoms, spin-polarised): 68 s (294 k-points) and 2.2 min (648 k-points) on 16 vCPUs (AMD EPYC).", "r²SCAN single point (20 atoms, 294 k-points, spin-polarised): 1.8 min on 16 vCPUs (AMD EPYC).", "Together these used 82 vCPU-minutes."]}}